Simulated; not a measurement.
{"formula": "Lu2GeO5", "space_group": "Pnma", "property": "refractive index and optical absorption", "method": {"name": "r²SCAN by independent particles, moved to HSE06's gap, without excitons, local fields, phonons or spin–orbit coupling", "program": "dft", "known_error": "In our tests on 54 crystals with direct gaps over 1.2 eV, it missed the refractive index measured below the gap by 3% on average, while Abbe numbers were about a quarter too high, and absorption near the edge was often only half the measured."}, "notes": ["r²SCAN puts lutetium's filled 4f level too high, so it may form the valence top here or mix into it, where a real crystal's doesn't.", "The remaining notes are on the crystal's structure and ground state.", "The gap in r²SCAN is typically 20 to 30% too narrow, by our tests."], "caution": "Some of these results are doubtful; see the notes after them.", "structure": {"cell": {"a": 10.075, "b": 3.62, "c": 10.929}, "sites": [["Lu", "4c", 0.1124, 0.25, 0.2208], ["Lu", "4c", 0.136, 0.25, 0.5545], ["Ge", "4c", 0.173, 0.25, 0.8793], ["O", "4c", 0.004, 0.25, 0.8471], ["O", "4c", 0.2242, 0.25, 0.038], ["O", "4c", 0.2544, 0.25, 0.7298], ["O", "4c", 0.2691, 0.25, 0.3815], ["O", "4c", 0.493, 0.25, 0.1061]], "relaxed_in": "r²SCAN", "starting_structure": "a calculated one from the Materials Project"}, "values": {"refractive_index_at_long_wavelengths": 1.9, "electronic_permittivity": 3.61, "refractive_index_at_589_nm": 1.92, "refractive_index_at_589_nm_by_polarisation": {"along a": 1.92, "along b": 1.93, "along c": 1.93}, "birefringence_at_long_wavelengths": 0.012, "birefringence_at_589_nm": 0.012, "abbe_number": 53, "onset_of_direct_absorption_at_1_per_μm_eV": 5.63, "onset_above_band_gap_eV": 0.37, "onset_of_direct_absorption_at_10_per_μm_eV": 6.53, "direct_absorption_at_589_nm_per_μm": 0, "efficiency_of_an_ideal_solar_cell_0.5_μm_thick_by_direct_absorption_percent": 0.0}, "ground_state": {"method": "r²SCAN", "program": "dft", "energy_above_hull_meV_per_atom": 18, "magnetic_order": "none"}, "notes_on_the_results": {"notes": ["Every transition is moved up by 1.27 eV, which makes the least direct gap 5.55 eV, as in HSE06. The band gap in HSE06 is 5.26 eV, and without phonons nothing is absorbed between the two.", "The transition across r²SCAN's least direct gap, at Γ, is forbidden or nearly so: its Kane energy 2|p|²/m is under 0.01 eV. The first transition at that point whose mean Kane energy is 1 eV or more lies 0.08 eV higher.", "The polarisations' onsets lie close together: their spread, from where one reaches 1 per μm to where all do, is 0.07 eV.", "Up to 13 eV, the mean ε₂, smoothed by 0.1 eV, has peaks of 4.7 at 9.1 eV, 4.8 at 10.1 eV and 4.7 at 11.6 eV.", "Spin–orbit coupling, which is left out, narrows the band gap by 0.06 eV, and may move the onsets by as much.", "The onsets share the error of HSE06's gap. In our tests on crystals other than halides to which it gave 4 to 6 eV, HSE06 missed 14 measured band gaps by 0.4 eV on average, nearly always too narrow, and 28 edges of absorption by as much, either way.", "The remaining notes are on the crystal's structure and ground state.", "Another structure of this formula, one from the Materials Project in space group P2_1/c, lies 5 meV per atom below the crystal."]}, "run_times": {"this_property": ["HSE06 single point with band energies (32 atoms, 12 k-points, bands at 5 k-points): 43 s on 16 vCPUs (AMD EPYC).", "r²SCAN single point with independent-particle optics (32 atoms, 40 k-points, 20-point k-mesh for the optics, 317 bands, k·p interpolation between the k-points): 4.4 min on 4 vCPUs (AMD EPYC).", "r²SCAN single point with independent-particle optics (32 atoms, 40 k-points, 1 k-point for the optics, 93 empty bands): 64 s on 4 vCPUs (AMD EPYC).", "Together these used 33 vCPU-minutes."]}}